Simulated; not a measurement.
{"formula": "Rb2PmTbO4", "space_group": "P2/m", "property": "effective masses", "method": {"name": "r²SCAN without spin–orbit coupling or phonons, as the bare bands' conductivity masses, averaged over each edge's carriers at 300 K", "program": "Our DFT code and BoltzTraP2 26.3.1", "known_error": "We have no test with 4f electrons in the core, and in our tests against HSE06 with spin–orbit coupling, r²SCAN's mean masses were 8% off for the electrons of 12 semiconductors and 13% off for the holes of nine, which were mostly too light."}, "notes": ["A carrier's mass is the harmonic mean over directions.", "The distance to the next band is the least at one k-point, among the states within 0.1 eV of the edge.", "Real 4f levels, which are left out, can lie within the gap, and then take the place of a band edge.", "Coordinates of k are in the reciprocal axes of the conventional cell.", "The remaining notes are on the crystal's structure and ground state.", "Pm and Tb are calculated as trivalent, with their 4f electrons held in the core, so those moments and levels are left out. Their PAW files are pslibrary's, regenerated with an added f projector that was set by agreement with VASP.", "Tb's filled 4f level can really lie above the anions' bands, and narrow the gap greatly.", "The gap in r²SCAN is usually too narrow, unless a real 4f level lies inside it."], "values": {"electron_mass_mₑ": 0.62, "electron_masses_by_direction_mₑ": {"at 3° from [10−1]": 0.52, "at 3° from [101]": 0.69, "along b": 0.7}, "electron_density_of_states_mass_mₑ": 0.67, "effective_density_of_conduction_states_at_300_K_per_cm3": 1.4e+19, "conduction_bottom_at": "zone-boundary point k = (0.5, 0.5, −0.5)", "distance_to_the_next_conduction_band_eV": 0.12, "hole_mass_mₑ": 2.5, "hole_masses_by_direction_mₑ": {"at 10° from a": 1.9, "along b": 2.3, "at 10° from the normal to the ab plane": 4.0}, "hole_density_of_states_mass_mₑ": 6.9, "effective_density_of_valence_states_at_300_K_per_cm3": 4.5e+20, "valence_top_at": "Γ", "distance_to_the_next_valence_band_eV": 0.0}, "structure": {"cell": {"a": 6.163, "b": 3.557, "c": 6.849, "beta": 107.45}, "sites": [["Rb", "1a", 0, 0, 0], ["Rb", "1e", 0.5, 0.5, 0], ["Pm", "1f", 0, 0.5, 0.5], ["Tb", "1g", 0.5, 0, 0.5], ["O", "2m", 0.2332, 0, 0.6797], ["O", "2n", 0.2802, 0.5, 0.322]], "relaxed_in": "r²SCAN", "starting_structure": "a calculated one from the Alexandria database"}, "ground_state": {"method": "r²SCAN", "program": "our DFT code", "energy_above_hull_meV_per_atom": 4, "magnetic_order_without_4f_moments": "none"}, "run_times": {"this_property": ["Our DFT code, r²SCAN single point with band energies (8 atoms, 72 k-points, bands at 109 k-points): 15 s on 4 vCPUs (Intel Xeon).", "Our DFT code, r²SCAN single point with band energies, 4 runs (8 atoms, 72 k-points): from 6 s (bands at 291 k-points) to 10 s (bands at 320 k-points) on 16 vCPUs (Intel Xeon), summing to 30 s.", "BoltzTraP2, band interpolation and Boltzmann transport (8 atoms, 7 bands, 625 irreducible k-points): 12 s on 4 vCPUs (AMD EPYC).", "Together these used 9.8 vCPU-minutes."]}}